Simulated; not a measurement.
{"subject": "A step of wet etching: the Al–O bond of Al(OH)₂(H₂O)–OAl(OH)₂(H₂O), attacked in water by H₂SO₄, with 3 further water molecules", "context": "The cluster is a free molecule that stands for one site of Al₂O₃, with no lattice to hold it. A metal starts with at most four neighbours here, fewer than it has in many solids, and so may react far more easily than its film. Its levels include its uptake of water, which is taken to be fast, so they aren't like for like with a nonmetal's. It can take up only the case's own few waters, which it shares with any second metal, so it may still have too few. The etchant is met in hot sulfuric acid. Clusters and etchants are crossed systematically, so this needn't be a workable etch, and one step's rate isn't a film's etch rate.", "cluster_smiles": "[OH][Al]([OH])(<-[OH2])[O:2][Al:1]([OH])([OH])<-[OH2]", "etchant_smiles": "[OH:3]S(O)(=O)=O", "numbered_atoms": "1 is the centre, 2 leaves it, and 3 or an atom like it attacks. Protons on N, O, S and halogens are free to move, so the names are of the starting forms.", "total_charge": 0, "method": {"search": "A learned potential (OrbMol-v2), with a correction for the solvent that we fitted to DFT, searched at random for the complexes, intermediates and saddles, with protons passing directly or by way of the other molecules. It kept only paths on which the named etchant breaks the named bond, though a water may bind the centre too, and which leave the cluster's other bonds whole. So an attack by another of the molecules, on another bond or on a capping group may be faster. It also left out structures with a further bridge to a metal, which can be much lower. Most of that search ran on a quicker network that we taught to copy the potential, which then refined the lowest. A second search tried more of the waters on each metal, and other ways of sharing them and their protons, at the minima and saddles of the likelier paths, and a third did so again at those that then seemed to decide the barrier. DFT converged those that seemed clearly lower, and ωB97M-V chose among them. B3LYP-D4 binds each of a metal's ligands about 10 kJ/mol more weakly than ωB97M-V. That, and its liking for H₃O⁺, were then allowed for in choosing those forms, the paths and the side wells. All structures are closed shells, so no path by way of radicals, or of the solid's own electrons and holes, was searched.", "structures_and_vibrations": "B3LYP-D4 in PySCF, in a C-PCM continuum of water with SMD's radii (but at least 2 Å for metals), then converged the lowest candidates, followed each saddle downhill to both its ends by relaxations in short steps, and gave the vibrations, by differences of its forces. Its basis is def2-SVP on H to F, and def2-TZVP on heavier atoms without the main groups' f functions, with diffuse functions on N, chalcogens and halogens. Every structure, vibration and energy here is from DFT or beyond. ", "energies": "Final energies are single points by PySCF, in the def2-TZVPD basis with density fitting, in SMD's continuum of water at 25 °C, with SMD18's radii for Br and I and at least 2 Å for each metal. Elements past Kr have def2's scalar-relativistic core potentials, and there is no other relativity, no spin–orbit coupling and no counterpoise correction. The second continuum is C-PCM, with 1.2 times the van der Waals radii (1.32 Å for H, and at least 2.4 Å for metals) and no surface tensions. The values in a vacuum are on the same structures. There most ions with two or more negative charges don't bind their last electrons, which only the basis holds in. CCSD(T) is a composite estimate of its basis limit in a vacuum, with ωB97M-V's solvation energy added: Hartree–Fock in quadruple zeta, MP2's correlation extrapolated from triple and quadruple zeta (both by PySCF), and Psi4's DLPNO-CCSD(T) less its local MP2 in triple zeta, with its normal cut-offs, but for a tight one on pairs and looser ones on triples. The bases are jun-cc-pV(n+d)Z for H, B to F and Al to Cl, cc-pwCVnZ for the d block, and aug-cc-pwCVnZ less its highest diffuse shell for the heavier p block, with core potentials from Cu on. The d block's outer cores and the heavier p block's d shells are correlated, and other cores are frozen. On 14 small reactions of ours, the local approximation was 0.014 eV (0.6% of their mean size) from canonical CCSD(T) on average, and at most 0.04 eV (3%), and bound every complex a little too weakly.", "charges_and_bond_orders": "Charges, Wiberg's bond orders (both in intrinsic atomic orbitals) and frontier levels are ωB97M-V's in SMD. Atoms are numbered by their lines in that point's own structure, and angles are in degrees.", "free_energies": "A free energy adds to each method's energy the zero-point and thermal terms of a rigid rotor and harmonic oscillator, with Grimme's free-rotor entropy for soft modes, at 1 mol/L. Each state is the lowest arrangement that was found for it, with no symmetry number or entropy of conformers, so values are for one bond. Changes of conformer and of hydrogen bonds, the moves of protons away from an intermediate's centre or within the reactants' and products' complexes, and a metal's uptake of water are all taken to be fast.", "barriers_and_rates": "The barrier is the largest rise in free energy along the path, from the separate reactants, their complex, or any intermediate that is reached before that rise's top. B3LYP-D4, with estimated thermal terms, judges which minima off the path are so reached. But where such a minimum seemed deep enough to raise the barrier, and its way in lay within about 30 kJ/mol of that top, ωB97M-V at 25 °C settles it for all methods. Every method's barrier is along the path that is lowest by ωB97M-V, which needn't be its own lowest. Rates are Eyring's, with no tunnelling or recrossing. The continuum is that of pure water at 25 °C at every temperature, which is a rough stand-in for a hot or concentrated bath, and its own entropy is counted in the energy. Bringing molecules together costs a gas's entropy here, so a barrier from the separate reactants probably grows too fast with temperature, by roughly 15 kJ/mol in 100 K, and these rates give no reliable activation energy."}, "known_errors": "These calculations missed their check against measurements, in every method. On 31 measured rates of molecules in water, ωB97M-V's barriers are 13 kJ/mol (17%) off on average, which is over a hundredfold in rate. It orders 49 of 53 clearly different pairs of molecules' rates rightly, but its differences are about as far off as the measured ones are large. Against 19 etch rates of Si, Ge and their compounds, each taken as one site's barrier, it's 27 kJ/mol (30%) off, and orders only 16 of 21 clear pairs rightly, so it doesn't predict selectivities. Its 22 activation energies are 30 kJ/mol (51%) too low on average. No molecule tested an oxidation, fluoride's attack on Si, or any bond of Si or Ge but Si–O, and nothing tested HfO₂, ZrO₂, a low-k film or any III–V compound but AlN. For metals, ωB97M-V's barriers are 15 kJ/mol (29%) too low on average for eight exchanges on dissolved Al and Ga. Against nine etch rates of metals' oxides they are 44 (54%) too low, and order only 8 of 14 clear pairs rightly. In our own tests, three new searches in place of the one, with an earlier and less thorough way of following them up, moved 102 barriers by 4 kJ/mol (6%) on average, 13 of them by over 10, and by at most 26. Converging and vibrating the structures again in a triple-zeta basis on every atom moved 21 smaller cases' barriers by 1.2 kJ/mol (1.4%) on average, and by at most 4. The forces leave out the grid's response. Adding it, on a finer grid, moved 34 structures' free energies by 0.3 kJ/mol on average (0.4% of a typical barrier), and by at most 3.", "separate_reactants": {"about": "The zero of every level is the cluster alone at 1 mol/L, and the etchant together with its waters at 1 mol/L, each in the continuum. That leaves out the coming together of HSO₄⁻ and H₃O⁺ from a dilute bath, whose free energy is +21 kJ/mol by ωB97M-V at 1 mol/L, from three waters round each. The cluster's form has OH(Al) and OH(Al)(Al) in place of the named form's O(Al)(Al) and OH₂(Al), since none was found that is clearly lower by ωB97M-V. Its metal has taken up no more water there, so the other levels include any that it then binds.", "cluster": {"centre": "Al6", "centre's_charge": 1.58, "centre's_neighbours": [{"atoms": "Al6–O5", "group": "OH(Al), which leaves", "length_ang": 1.843, "bond_order": 0.41, "charge": -0.9, "hydrogen_bonds_accepted": 0}, {"atoms": "Al6–O7", "group": "OH", "length_ang": 1.738, "bond_order": 0.66, "charge": -0.99, "hydrogen_bonds_accepted": 0, "angle_from_the_leaving_atom": 109}, {"atoms": "Al6–O8", "group": "OH", "length_ang": 1.74, "bond_order": 0.66, "charge": -0.99, "hydrogen_bonds_accepted": 0, "angle_from_the_leaving_atom": 112}, {"atoms": "Al6–O9", "group": "OH", "length_ang": 1.78, "bond_order": 0.53, "charge": -0.9, "hydrogen_bonds_accepted": 1, "angle_from_the_leaving_atom": 97}], "highest_filled_eV": -10.886, "lowest_empty_eV": 0.419}, "etchant_with_its_waters": {"molecules": "HSO₄⁻ + H₃O⁺ + 2 H₂O", "highest_filled_eV": -10.471, "imaginary_modes_counted_as_real_per_cm": ["7i"]}}, "mechanism": "binding first: the metal takes a new group, beside its waters or in place of one, and the bond breaks afterwards", "lowest_path_found": [{"point": "the reactants' complex", "molecules": "Al₂H₁₄O₉²⁺ + SO₄²⁻ + H₂O", "free_energy_at_25_C_kJ_per_mol": {"ωB97M-V": -86.8, "PBE0-D3(BJ)": -80.2, "r²SCAN-D4": -88.6, "LC-ωPBE-D3(BJ)": -85.5, "ωB97M-V in C-PCM": -101.1}, "energy_without_thermal_terms_by_ωB97M-V_kJ_per_mol": -175.3, "centre": "Al6", "centre's_charge": 1.5, "centre's_neighbours": [{"atoms": "Al6–O5", "group": "OH(Al), which leaves", "length_ang": 1.877, "bond_order": 0.41, "charge": -0.91, "hydrogen_bonds_accepted": 0}, {"atoms": "Al6–O7", "group": "OH₂", "length_ang": 1.913, "bond_order": 0.39, "charge": -0.72, "hydrogen_bonds_accepted": 0, "angle_from_the_leaving_atom": 177}, {"atoms": "Al6–O8", "group": "OH₂", "length_ang": 1.922, "bond_order": 0.38, "charge": -0.73, "hydrogen_bonds_accepted": 0, "angle_from_the_leaving_atom": 93}, {"atoms": "Al6–O9", "group": "OH₂", "length_ang": 1.909, "bond_order": 0.39, "charge": -0.74, "hydrogen_bonds_accepted": 0, "angle_from_the_leaving_atom": 91}, {"atoms": "Al6–O15", "group": "OH₂", "length_ang": 1.924, "bond_order": 0.37, "charge": -0.72, "hydrogen_bonds_accepted": 0, "angle_from_the_leaving_atom": 88}, {"atoms": "Al6–O16", "group": "OH₂", "length_ang": 1.944, "bond_order": 0.36, "charge": -0.72, "hydrogen_bonds_accepted": 0, "angle_from_the_leaving_atom": 91}]}, {"point": "saddle 1", "what": "Between the two ends of its descents, Al6–O13 forms and H24 moves from O15 to O9.", "unstable_mode_per_cm": "92i", "that_mode_mostly_changes": ["Al6–O13"], "free_energy_at_25_C_kJ_per_mol": {"ωB97M-V": -60.5, "PBE0-D3(BJ)": -48.7, "r²SCAN-D4": -61.8, "LC-ωPBE-D3(BJ)": -58.1, "ωB97M-V in C-PCM": -65.0}, "energy_without_thermal_terms_by_ωB97M-V_kJ_per_mol": -158.9, "centre": "Al6", "centre's_charge": 1.49, "centre's_neighbours": [{"atoms": "Al6–O5", "group": "OH(Al), which leaves", "length_ang": 1.82, "bond_order": 0.43, "charge": -0.91, "hydrogen_bonds_accepted": 0}, {"atoms": "Al6–O7", "group": "OH", "length_ang": 1.788, "bond_order": 0.52, "charge": -0.93, "hydrogen_bonds_accepted": 1, "angle_from_the_leaving_atom": 106}, {"atoms": "Al6–O8", "group": "OH", "length_ang": 1.746, "bond_order": 0.66, "charge": -0.98, "hydrogen_bonds_accepted": 0, "angle_from_the_leaving_atom": 121}, {"atoms": "Al6–O9", "group": "OH", "length_ang": 1.815, "bond_order": 0.5, "charge": -0.92, "hydrogen_bonds_accepted": 1, "angle_from_the_leaving_atom": 95}, {"atoms": "Al6–O13", "group": "O(S)", "length_ang": 2.467, "bond_order": 0.2, "charge": -0.99, "hydrogen_bonds_accepted": 0, "angle_from_the_leaving_atom": 82}], "other_changing_bonds": [{"atoms": "O9–H24", "length_ang": 1.509, "bond_order": 0.2}, {"atoms": "O15–H24", "length_ang": 1.042, "bond_order": 0.62}]}, {"point": "intermediate 1", "what": "an intermediate with the bond whole, and a new group other than water on the metal", "molecules": "Al₂H₁₂SO₁₂ + 2 H₂O", "free_energy_at_25_C_kJ_per_mol": {"ωB97M-V": -103.0, "PBE0-D3(BJ)": -93.5, "r²SCAN-D4": -102.3, "LC-ωPBE-D3(BJ)": -100.4, "ωB97M-V in C-PCM": -122.0}, "energy_without_thermal_terms_by_ωB97M-V_kJ_per_mol": -187.9, "centre": "Al6", "centre's_charge": 1.47, "centre's_neighbours": [{"atoms": "Al6–O5", "group": "OH(Al), which leaves", "length_ang": 1.866, "bond_order": 0.42, "charge": -0.91, "hydrogen_bonds_accepted": 0}, {"atoms": "Al6–O7", "group": "OH₂", "length_ang": 1.926, "bond_order": 0.37, "charge": -0.72, "hydrogen_bonds_accepted": 0, "angle_from_the_leaving_atom": 94}, {"atoms": "Al6–O8", "group": "OH₂", "length_ang": 1.923, "bond_order": 0.37, "charge": -0.72, "hydrogen_bonds_accepted": 0, "angle_from_the_leaving_atom": 96}, {"atoms": "Al6–O9", "group": "OH₂", "length_ang": 1.962, "bond_order": 0.34, "charge": -0.69, "hydrogen_bonds_accepted": 0, "angle_from_the_leaving_atom": 176}, {"atoms": "Al6–O12", "group": "O(S)", "length_ang": 1.86, "bond_order": 0.46, "charge": -0.97, "hydrogen_bonds_accepted": 0, "angle_from_the_leaving_atom": 94}, {"atoms": "Al6–O15", "group": "OH₂", "length_ang": 1.923, "bond_order": 0.37, "charge": -0.73, "hydrogen_bonds_accepted": 0, "angle_from_the_leaving_atom": 88}]}, {"point": "saddle 2", "what": "Between the two ends of its descents, Al6–O5 breaks, H22 moves from O16 to O5 and H28 moves from O15 to O16.", "unstable_mode_per_cm": "519i", "that_mode_mostly_changes": ["O16–H22", "O5–H22"], "free_energy_at_25_C_kJ_per_mol": {"ωB97M-V": -33.9, "PBE0-D3(BJ)": -31.9, "r²SCAN-D4": -43.5, "LC-ωPBE-D3(BJ)": -34.9, "ωB97M-V in C-PCM": -46.5}, "energy_without_thermal_terms_by_ωB97M-V_kJ_per_mol": -119.0, "centre": "Al6", "centre's_charge": 1.45, "centre's_neighbours": [{"atoms": "Al6–O5", "group": "OH₂(Al), which leaves", "length_ang": 2.203, "bond_order": 0.24, "charge": -0.76, "hydrogen_bonds_accepted": 0}, {"atoms": "Al6–O7", "group": "OH₂", "length_ang": 1.912, "bond_order": 0.38, "charge": -0.72, "hydrogen_bonds_accepted": 0, "angle_from_the_leaving_atom": 171}, {"atoms": "Al6–O8", "group": "OH₂", "length_ang": 1.937, "bond_order": 0.38, "charge": -0.73, "hydrogen_bonds_accepted": 0, "angle_from_the_leaving_atom": 84}, {"atoms": "Al6–O9", "group": "OH₂", "length_ang": 1.932, "bond_order": 0.36, "charge": -0.72, "hydrogen_bonds_accepted": 0, "angle_from_the_leaving_atom": 89}, {"atoms": "Al6–O12", "group": "O(S)", "length_ang": 1.872, "bond_order": 0.46, "charge": -0.97, "hydrogen_bonds_accepted": 0, "angle_from_the_leaving_atom": 85}, {"atoms": "Al6–O15", "group": "OH", "length_ang": 1.808, "bond_order": 0.53, "charge": -0.92, "hydrogen_bonds_accepted": 1, "angle_from_the_leaving_atom": 91}], "other_changing_bonds": [{"atoms": "O5–H22", "length_ang": 1.161, "bond_order": 0.46}, {"atoms": "O15–H28", "length_ang": 1.565, "bond_order": 0.17}, {"atoms": "O16–H22", "length_ang": 1.268, "bond_order": 0.36}, {"atoms": "O16–H28", "length_ang": 1.026, "bond_order": 0.66}]}, {"point": "the products' complex", "molecules": "AlH₁₀SO₉⁺ + AlH₄O₄⁻ + H₂O", "free_energy_at_25_C_kJ_per_mol": {"ωB97M-V": -90.6, "PBE0-D3(BJ)": -82.3, "r²SCAN-D4": -92.5, "LC-ωPBE-D3(BJ)": -88.4, "ωB97M-V in C-PCM": -106.1}, "energy_without_thermal_terms_by_ωB97M-V_kJ_per_mol": -178.8, "centre": "Al6", "centre's_charge": 1.47, "centre's_neighbours": [{"atoms": "Al6–O5", "group": "OH(Al), which leaves", "length_ang": 3.898, "bond_order": 0, "charge": -0.91, "hydrogen_bonds_accepted": 1}, {"atoms": "Al6–O7", "group": "OH₂", "length_ang": 1.909, "bond_order": 0.4, "charge": -0.74, "hydrogen_bonds_accepted": 0}, {"atoms": "Al6–O8", "group": "OH₂", "length_ang": 1.904, "bond_order": 0.39, "charge": -0.74, "hydrogen_bonds_accepted": 0}, {"atoms": "Al6–O9", "group": "OH₂", "length_ang": 1.966, "bond_order": 0.33, "charge": -0.69, "hydrogen_bonds_accepted": 0}, {"atoms": "Al6–O12", "group": "O(S)", "length_ang": 1.868, "bond_order": 0.46, "charge": -0.98, "hydrogen_bonds_accepted": 0}, {"atoms": "Al6–O15", "group": "OH₂", "length_ang": 1.929, "bond_order": 0.36, "charge": -0.72, "hydrogen_bonds_accepted": 0}, {"atoms": "Al6–O17", "group": "OH₂", "length_ang": 1.887, "bond_order": 0.4, "charge": -0.74, "hydrogen_bonds_accepted": 0}]}], "barrier": {"at_25_C_kJ_per_mol": {"ωB97M-V": 69.1, "PBE0-D3(BJ)": 61.6, "r²SCAN-D4": 58.8, "LC-ωPBE-D3(BJ)": 65.6, "ωB97M-V in C-PCM": 75.5}, "range_over_the_methods_kJ_per_mol": 16.7, "that_range_as_percent_of_ωB97M-V's_barrier": 24, "by_ωB97M-V_it_runs": "from intermediate 1 to saddle 2", "its_parts_by_ωB97M-V_kJ_per_mol": {"energy_in_a_vacuum": 49.5, "the_continuum": 19.4, "zero_point_energy": -6.5, "thermal_enthalpy": -5.2, "minus_T_times_entropy": 11.8}, "the_same_rise_by_the_structures'_B3LYP-D4_kJ_per_mol": 63.2}, "rates": [{"celsius": 25, "barrier_by_ωB97M-V_kJ_per_mol": 69.1, "log10_of_the_rate_per_second_with_1_mol_per_L_of_etchant_with_its_parts_together": {"ωB97M-V": 0.7, "PBE0-D3(BJ)": 2.0, "r²SCAN-D4": 2.5, "LC-ωPBE-D3(BJ)": 1.3, "ωB97M-V in C-PCM": -0.4}}, {"celsius": 80, "barrier_by_ωB97M-V_kJ_per_mol": 71.0, "log10_of_the_rate_per_second_with_1_mol_per_L_of_etchant_with_its_parts_together": {"ωB97M-V": 2.4, "PBE0-D3(BJ)": 3.5, "r²SCAN-D4": 3.9, "LC-ωPBE-D3(BJ)": 2.9, "ωB97M-V in C-PCM": 1.4}}, {"celsius": 160, "barrier_by_ωB97M-V_kJ_per_mol": 74.1, "log10_of_the_rate_per_second_with_1_mol_per_L_of_etchant_with_its_parts_together": {"ωB97M-V": 4.0, "PBE0-D3(BJ)": 4.9, "r²SCAN-D4": 5.2, "LC-ωPBE-D3(BJ)": 4.4, "ωB97M-V in C-PCM": 3.2}}], "net_reaction": {"about": "That bond's reaction with the neutral reagent, between separate molecules in the continuum with no explicit water, each at 1 mol/L but for water, which is pure. The form of [OH][Al]([OH])(<-[OH2])[O][Al]([OH])([OH])<-[OH2] that is used has OH(Al) and OH(Al)(Al) in place of the named form's O(Al)(Al) and OH₂(Al), since none was found that is clearly lower by ωB97M-V. The form of O=S(=O)(O)[O][Al]([OH])([OH])<-[OH2] that is used has O(S) and OH₂(Al) in place of the named form's OH(Al) and OH(S), since none was found that is clearly lower by ωB97M-V. Against eight measured equilibria, ωB97M-V's net reactions are 28 kJ/mol (109%) too favourable for the four in which HF replaces a borate's OH, and 6 (47%) off on average for the rest.", "smiles": "O=S(=O)(O)O + [OH][Al]([OH])(<-[OH2])[O][Al]([OH])([OH])<-[OH2] >> O=S(=O)(O)[O][Al]([OH])([OH])<-[OH2] + [OH][Al]([OH])([OH])<-[OH2]", "free_energy_at_25_C_kJ_per_mol": {"ωB97M-V": -18.9, "PBE0-D3(BJ)": -14.7, "r²SCAN-D4": -11.4, "LC-ωPBE-D3(BJ)": -19.3, "CCSD(T)": -20.8, "ωB97M-V in C-PCM": 12.4}, "energy_without_thermal_terms_by_ωB97M-V_kJ_per_mol": -14.0}, "starts_in_the_search": 9594, "series": ["M(OH)₂(H₂O)–OM(OH)₂(H₂O), in which what changes is the element M", "Al(OH)₂(H₂O)–OAl(OH)₂(H₂O) with each etchant"], "structures_ang": {"the separate cluster": ["O 0.049 1.513 2.774", "Al 0.644 0.962 1.247", "O 1.900 2.035 0.735", "O 1.195 -0.788 1.272", "O -0.693 0.722 0.037", "Al -0.977 -0.508 -1.306", "O -2.682 -0.808 -1.462", "O -0.432 0.077 -2.851", "O -0.001 -1.826 -0.615", "H -0.659 1.019 3.208", "H 2.317 1.891 -0.125", "H 0.782 -1.362 0.474", "H 2.133 -1.009 1.392", "H -3.151 -1.209 -0.719", "H 0.498 0.324 -2.942", "H -1.387 1.401 0.088", "H 0.463 -2.435 -1.207"], "the reactants' complex": ["O 2.115 2.208 -1.730", "Al 2.777 0.655 -1.192", "O 2.634 -0.596 -2.435", "O 4.342 0.673 -0.443", "O 1.458 0.115 -0.082", "Al -0.373 -0.048 -0.459", "O -2.218 -0.179 -0.947", "O -0.474 -1.785 0.357", "O -0.826 0.751 1.215", "O -2.227 -2.226 2.193", "S -3.438 -1.356 2.037", "O -3.050 0.051 2.363", "O -3.860 -1.403 0.598", "O -4.522 -1.815 2.907", "O 0.103 -0.910 -2.111", "O -0.374 1.676 -1.357", "O 1.445 0.357 2.642", "H 2.430 2.608 -2.552", "H 2.994 -0.437 -3.319", "H -2.657 0.609 -1.302", "H 1.493 -0.412 3.233", "H -2.896 -0.672 -0.360", "H -1.146 -1.992 1.097", "H -0.114 0.695 1.898", "H -1.700 0.519 1.672", "H -0.839 2.393 -0.897", "H 1.659 0.129 0.880", "H 4.592 1.437 0.094", "H -0.445 -0.727 -2.890", "H 0.563 2.019 -1.575", "H 1.084 -0.860 -2.391", "H -0.455 -2.547 -0.243", "H 1.922 1.068 3.097"], "saddle 1": ["O -1.734 1.312 0.735", "Al 0.175 1.033 0.828", "O 0.307 2.826 1.583", "O 0.277 1.797 -0.926", "O 0.062 -0.696 0.178", "Al -1.352 -1.832 0.334", "O -2.806 -0.867 -0.057", "O -1.157 -3.545 0.061", "O -1.454 -1.721 2.143", "O 1.166 -1.261 -2.187", "S -0.146 -1.094 -2.906", "O -0.482 0.367 -2.918", "O -1.182 -1.828 -2.127", "O -0.055 -1.606 -4.276", "O 0.037 0.277 2.587", "O 2.091 1.010 0.900", "O 3.082 0.498 -1.435", "H -2.178 1.620 1.541", "H 1.091 3.053 2.112", "H -0.024 1.226 -1.719", "H 1.087 2.256 -1.197", "H -2.956 -0.800 -1.011", "H -1.052 -3.780 -0.871", "H -0.567 -0.571 2.554", "H -1.258 -2.525 2.643", "H -0.274 0.840 3.312", "H -0.455 3.262 1.999", "H -2.277 0.503 0.393", "H 0.645 -0.901 -0.596", "H 2.559 0.788 0.022", "H 2.488 0.457 1.591", "H 3.930 0.030 -1.469", "H 2.415 -0.127 -1.819"], "intermediate 1": ["O -1.503 1.563 -2.500", "Al -1.117 -0.151 -2.421", "O -0.462 -0.810 -3.899", "O -2.418 -1.204 -1.838", "O 0.015 -0.271 -1.023", "Al -0.208 -0.628 0.795", "O 1.271 -1.860 0.861", "O -1.738 0.513 1.025", "O -0.488 -1.130 2.671", "O 3.091 1.705 1.521", "S 1.873 1.746 0.695", "O 0.870 0.788 1.337", "O 2.140 1.261 -0.676", "O 1.263 3.084 0.684", "O -1.362 -2.084 0.300", "O 3.475 -0.994 1.960", "O -1.428 2.792 -0.124", "H -2.000 1.911 -3.253", "H 0.093 -0.239 -4.446", "H -1.661 1.445 0.601", "H -2.895 -1.764 -2.465", "H 4.280 -1.296 1.512", "H -2.605 0.157 0.776", "H -0.850 -0.455 3.268", "H 0.233 -1.573 3.149", "H 3.466 -0.013 1.850", "H 1.467 -2.362 0.054", "H -1.904 -1.871 -0.545", "H -1.967 -2.441 0.969", "H 2.153 -1.551 1.254", "H 0.840 0.273 -1.116", "H -0.492 3.006 0.083", "H -1.433 2.451 -1.060"], "saddle 2": ["O -0.319 2.791 1.755", "Al -1.044 1.249 2.194", "O 0.182 0.180 2.855", "O -2.569 1.424 2.988", "O -1.205 0.412 0.532", "Al 0.542 0.223 -0.796", "O 2.162 -0.125 -1.749", "O 1.343 -0.695 0.710", "O 1.271 1.839 -0.029", "O -1.637 -2.168 0.451", "S -0.718 -2.610 -0.626", "O -0.295 -1.347 -1.378", "O 0.518 -3.189 -0.037", "O -1.353 -3.514 -1.571", "O -0.301 1.170 -2.085", "O -2.650 1.368 -1.147", "O 2.816 -2.643 -1.534", "H -0.887 3.534 1.506", "H 0.664 0.414 3.660", "H 1.260 -1.676 0.669", "H -3.015 0.637 3.330", "H -1.995 0.892 -0.171", "H 1.010 -0.407 1.624", "H 2.144 1.756 0.387", "H 0.685 2.352 0.632", "H -2.914 2.282 -0.952", "H 2.168 0.157 -2.678", "H -1.803 1.417 -1.724", "H 0.086 2.039 -2.257", "H 2.472 -1.091 -1.729", "H -1.484 -0.558 0.610", "H 2.841 -3.119 -2.378", "H 2.025 -2.992 -1.061"], "the products' complex": ["O -0.002 1.625 2.269", "Al -1.323 0.673 2.976", "O -0.743 -1.004 2.939", "O -1.914 1.227 4.523", "O -2.635 0.751 1.780", "Al -0.166 -0.632 -0.899", "O 0.230 1.109 -0.224", "O 0.370 -1.523 0.696", "O -0.707 -2.375 -1.630", "O 3.945 -0.901 -1.918", "S 2.892 -0.357 -1.071", "O 1.551 -0.895 -1.587", "O 3.011 -0.774 0.339", "O 2.807 1.126 -1.177", "O -0.635 0.111 -2.617", "O 1.217 1.797 -3.388", "O -1.953 -0.443 -0.325", "H 0.857 1.624 2.714", "H -1.315 -1.705 3.279", "H 1.337 -1.404 0.836", "H -1.290 1.296 5.257", "H 1.653 1.578 -4.227", "H -0.097 -1.348 1.594", "H -0.331 -3.166 -1.208", "H -0.632 -2.507 -2.590", "H 1.894 1.634 -2.691", "H 1.117 1.425 -0.511", "H -1.506 0.536 -2.676", "H 0.043 0.760 -2.995", "H 0.161 1.310 0.783", "H -3.068 1.601 1.617", "H -2.519 -1.228 -0.396", "H -2.247 0.080 0.528"]}, "run_times": ["search by a learned potential (OrbMol-v2) plus a model of solvation (33 atoms): 595 s on 32 vCPUs (AMD EPYC).", "convergence of saddles, with the descents to their ends, by B3LYP-D4 in C-PCM water, in PySCF, 3 runs (33 atoms): 794 to 1,170 s each on 16 vCPUs (AMD EPYC).", "relaxation of the lowest candidates by B3LYP-D4 in C-PCM water, in PySCF, 5 runs (33 atoms): 649 to 1,009 s each on 16 vCPUs (AMD EPYC, Intel Xeon).", "search by a learned potential (OrbMol-v2) plus a model of solvation, 11 runs (14 to 33 atoms): 66 to 1,962 s each on 16 vCPUs (AMD EPYC, Intel Xeon).", "vibrations by B3LYP-D4 in C-PCM water, in PySCF, 5 runs (33 atoms): 1,170 to 1,485 s each on 32 vCPUs (AMD EPYC, Intel Xeon).", "def2-TZVPD single points in PySCF, in four functionals in SMD water, and in ωB97M-V also in C-PCM and a vacuum, 7 runs (33 atoms): 1,082 to 2,254 s each on 8 vCPUs (AMD EPYC, Intel Xeon).", "relaxation of the lowest candidates by B3LYP-D4 in C-PCM water, in PySCF, 4 runs (14 to 17 atoms): 164 to 241 s each on 8 vCPUs (AMD EPYC, Intel Xeon).", "vibrations by B3LYP-D4 in C-PCM water, in PySCF, 6 runs (14 to 17 atoms): 167 to 370 s each on 16 vCPUs (AMD EPYC, Intel Xeon).", "def2-TZVPD single points in PySCF, in four functionals in SMD water, and in ωB97M-V also in C-PCM and a vacuum, 8 runs (7 to 17 atoms): 83 to 396 s each on 4 vCPUs (AMD EPYC, Intel Xeon).", "relaxation of the lowest candidates by B3LYP-D4 in C-PCM water, in PySCF, 4 runs (7 to 16 atoms): 51 to 240 s each on 4 vCPUs (AMD EPYC).", "search by a learned potential (OrbMol-v2) plus a model of solvation, 2 runs (7 to 10 atoms): 141 to 229 s each on 4 vCPUs (AMD EPYC).", "vibrations by B3LYP-D4 in C-PCM water, in PySCF, 2 runs (7 to 10 atoms): 86 to 184 s each on 4 vCPUs (AMD EPYC)."]}